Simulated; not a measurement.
{"formula": "MgTiZn2", "space_group": "P4/mmm", "property": "relaxed structure and formation energy", "method": {"name": "r²SCAN", "program": "dft", "known_error": "On alloys and other crystals with few anions or none in our tests, it missed measured formation enthalpies by 0.05 eV per atom and volumes by 1.5% on average. Its competing phases and elements may have used any of our builds. Put on one zero, their energies agreed within 0.13 meV per atom in nine of ten, but about one magnetic run in fifty ended in another state."}, "notes": ["A learned potential took the relaxation's first steps, and DFT finished it. No distortion of lower symmetry was looked for, except any that an order of spins or orbitals brings, so the crystal may be unstable against one.", "The hull is built from a list of measured and predicted phases of these elements, in the same method. Most of those were relaxed by a learned potential and then loosely by DFT, which in a few left the potential's cell as it was.", "In our tests the cohesive energies of 22 transition metals missed by 0.4 eV per atom on average, and a compound carries its elements' errors in proportion.", "The states at the Fermi level are averaged over about 0.1 eV.", "The formation energy is relative to hcp Mg, ω-Ti (lower in r²SCAN than its usual form) and hcp Zn.", "Our list of phases has no other structure of this formula, so none was compared."], "caution": "Some of these results are doubtful; see the notes after them.", "values": {"formation_energy_eV_per_atom": -0.159, "energy_above_hull_meV_per_atom": 59, "cohesive_energy_eV_per_atom": 2.49, "band_gap_eV": 0.0, "states_at_fermi_level_per_eV_per_atom": 0.47, "unenhanced_sommerfeld_coefficient_mJ_per_K2_per_mol_of_atoms": 1.1, "density_g_per_cm3": 5.28, "volume_Å3_per_atom": 15.97, "magnetic_order": "antiferromagnetic", "kind_of_order_is_decided_in_this_method": false, "net_moment_μB_per_formula_unit": 0.0, "dimensions_of_bonding": 3, "is_polar": false, "nearest_neighbours_Å": {"Mg–Zn": 2.75, "Ti–Zn": 2.75}, "neighbours": {"Mg": "8 Zn at 2.75 Å and 4 Ti at 3.09 Å", "Ti": "8 Zn at 2.75 Å, 4 Mg at 3.09 Å and 2 Ti at 3.34 Å", "Zn": "4 Mg at 2.75 Å, 4 Ti at 2.75 Å and 4 Zn at 3.09 Å"}, "shortest_distances_of_other_pairs_Å": {"Mg–Mg": 3.34}, "lowest_mixture_of_other_formulas": [{"formula": "TiZn2", "space_group": "P6_3/mmc", "share_of_atoms": 0.75, "formation_energy_eV_per_atom": -0.29, "structure_is_from": "the Materials Project"}, {"formula": "Mg", "share_of_atoms": 0.25}], "energy_above_that_mixture_meV_per_atom": 59}, "structure": {"cell": {"a": 4.375, "c": 3.336}, "sites": [["Mg", "1a", 0, 0, 0], ["Ti", "1c", 0.5, 0.5, 0], ["Zn", "2e", 0, 0.5, 0.5]], "relaxed_in": "r²SCAN", "before_relaxation": {"source": "a calculated one from the Alexandria database", "space_group": "P4/mmm", "cell": {"a": 4.377, "c": 3.414}, "sites": [["Mg", "1a", 0, 0, 0], ["Ti", "1c", 0.5, 0.5, 0], ["Zn", "2e", 0, 0.5, 0.5]]}}, "notes_on_the_results": {"notes": ["The relaxed crystal is itself among the listed phases, one from Alexandria.", "The magnetic order is undecided, since the lowest states are too close to rank with confidence. Only some starts reach its moments, and DFT often gives such a metal moments that the real one lacks, so this one's may not be real."]}, "run_times": {"relaxation_and_ground_state": ["The learned potential PET-MAD, first guess at the structure, which DFT may not use (4 atoms): 9 s on 4 vCPUs (AMD EPYC).", "r²SCAN single point, 11 runs: from 5 s (4 atoms, 448 k-points, light settings) to 13 s (8 atoms, 224 k-points, spin-polarised, light settings) on 4 vCPUs (AMD EPYC), summing to 93 s.", "r²SCAN single point (8 atoms, 1,664 k-points, spin-polarised): 20 s on 16 vCPUs (AMD EPYC).", "r²SCAN relaxation (4 atoms, 588 k-points, 5 steps): 10 s on 4 vCPUs (AMD EPYC).", "r²SCAN relaxation, 3 runs (4 steps): from 9 s (4 atoms, 3,328 k-points) to 27 s (8 atoms, 1,664 k-points, spin-polarised) on 16 vCPUs (AMD EPYC), summing to 46 s.", "r²SCAN single point with band energies (8 atoms, 1,664 k-points, bands at 300 k-points, spin-polarised): 24 s on 16 vCPUs (AMD EPYC).", "Together these used 31 vCPU-minutes."]}}